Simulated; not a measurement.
{"formula": "EuZn2P2", "space_group": "P-3m1", "property": "orbital make-up of the electronic states", "method": {"name": "r²SCAN, with Löwdin's projections of the states", "program": "our DFT code", "known_error": "In our tests on 61 crystals, our DFT code and VASP agreed within 0.05 eV on a centre and 1 point on a share nine times in ten, but another choice of orbitals often changes a share by 10 to 60% of itself, and typically moves a centre by 0.1 eV, or by 0.3 for an early metal's d and 0.7 for a metal's p."}, "notes": ["Our DFT code projects the states on free atoms' orbitals, made orthogonal by Löwdin's method, and our own script averages over energy, so counts and shares are approximate.", "A shell's centre is the mean energy of the middle 80% of its filled states, over all its element's atoms, and its marks are the means around their 10% and 90% points. Its count includes its share of the bonds, so a formally empty shell has one too.", "In our tests against measurement (in arXiv:1505.05245 and arXiv:2007.11150), r²SCAN put the d states of Zn and Cd 1.6 to 3.2 eV too high.", "Energies are from the Fermi level, and states are counted down to −12 eV, or −17 for Eu 5d, Zn 3d and P 3p. A shell may have gaps between its marks, so its centre is a mean and needn't be a level. Weight in a distant band can pull a mark far out, and the centre too.", "Densities of states are of both spins, and are converged to about 5%, except beside narrow peaks and in dips. Those at the Fermi level are averaged over about 0.1 eV, so beside a steep edge they take in its tail.", "The rest of the states lies in shells that aren't named, such as most elements' outer s, or in no orbital, as between the atoms. Most metals' empty p shells aren't projected on, so their neighbours' counts and shares take in part of that weight.", "The d shell of Eu is wide enough to take in part of the neighbours' states, so its weight in the filled states and at the Fermi level can be too high.", "These states are calculated without spin–orbit coupling, which would split Eu 4f.", "The remaining notes are on the crystal's structure and ground state.", "r²SCAN can make the volume of a compound of divalent Eu 5% too small.", "r²SCAN can choose the wrong magnetic order in a metal."], "caution": "The crystal's structure or ground state is in some doubt; see the notes after the results.", "structure": {"cell": {"a": 4.059, "c": 6.89}, "sites": [["Eu", "1a", 0, 0, 0], ["Zn", "2d", "1/3", "2/3", 0.3666], ["P", "2d", "1/3", "2/3", 0.7306]], "relaxed_in": "r²SCAN", "starting_structure": "a calculated one from the Materials Project"}, "values": {"filled_shells": {"Eu 5d": {"electrons_per_atom": 1.7, "centre_eV": null, "lower_mark_eV": null, "upper_mark_eV": -1.6}, "Eu 4f": {"electrons_per_atom": 6.9, "centre_eV": -0.37, "lower_mark_eV": -0.4, "upper_mark_eV": -0.2}, "Zn 3d": {"electrons_per_atom": 10.0, "centre_eV": -8.15, "lower_mark_eV": -8.4, "upper_mark_eV": -7.7}, "P 3p": {"electrons_per_atom": 4.4, "centre_eV": -3.67, "lower_mark_eV": -6.7, "upper_mark_eV": -2.0}}, "states_at_the_fermi_level_per_eV_per_atom": 0.13, "mean_states_per_eV_per_atom_in_ranges_from_the_fermi_level": {"−1.5 to 0 eV": 0.95, "−0.3 to 0 eV": 0.95, "0 to 0.3 eV": 0.089, "0 to 1.5 eV": 0.23}, "shares_at_the_fermi_level_percent": {"Eu 4f": 56, "Eu 5d": 21, "P 3p": 14, "Zn 3d": 1, "the rest": 9}, "states_at_the_fermi_level_per_eV_per_atom_of_its_element": {"Eu 5d": 0.14, "Eu 4f": 0.37, "Zn 3d": 0.003, "P 3p": 0.046}}, "ground_state": {"method": "r²SCAN", "program": "our DFT code", "energy_above_hull_meV_per_atom": 0, "magnetic_order": "ferromagnetic", "kind_of_order_is_decided_in_this_method": false}, "notes_on_the_results": {"notes": ["Part of Eu 5d lies far down, among the s bands, which pull its lower mark down to −11.7 eV, and can pull its centre too, which comes out at −4.87 eV, so neither is given as a value.", "Within 1.5 eV of the Fermi level the density of states, per eV and atom and averaged over about 0.1 eV, is highest (5.62) at −0.40 eV. It stays above half of that from −0.47 to −0.28 eV. Unaveraged, it is under 0.002, as in a gap or a very light band, from about −0.97 to −0.52 eV.", "The remaining notes are on the crystal's structure and ground state.", "The magnetic order is undecided, since the lowest states are too close to rank with confidence.", "r²SCAN puts europium's filled 4f states too high, which often closes a gap, and then makes its magnetic order unreliable. In that functional the crystal's electrons nearly fill whole bands, so the real one may well be a semiconductor."]}, "run_times": {"this_property": ["Our DFT code, r²SCAN single point with density of states (5 atoms, 500 k-points, 3,610-point k-mesh for the density of states, spin-polarised): 20 s on 16 vCPUs (AMD EPYC)."]}}